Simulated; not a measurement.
{"formula": "Mg3Nb6O11", "space_group": "P-3m1", "property": "point defect", "of": {"defect": "Cl on O's site", "site": ["O", "2d", "1/3", "2/3", 0.8123]}, "method": {"name": "DD-RSH-CAM supercell at one k-point, with the atoms held where r²SCAN left them after a search in PBEsol, and corrected for its size", "program": "VASP 6.6.1, with our DFT code for the band gap and the permittivities, and pydefect 0.10.1 for the correction", "known_error": "Seventeen donors' levels were 0.19 eV from measured ones on average, but the six deeper than 0.1 eV were 0.4 off and the worst 1.7."}, "notes": ["Only the nearest neighbours are listed, so longer bonds may be left out."], "caution": "Some of these results are doubtful; see the notes after them.", "structure": {"cell": {"a": 6.049, "c": 7.467}, "sites": [["Mg", "1a", 0, 0, 0], ["Mg", "2d", "1/3", "2/3", 0.0765], ["Nb", "6i", 0.1544, 0.8456, 0.653], ["O", "2d", "1/3", "2/3", 0.8123], ["O", "3f", 0.5, 0, 0.5], ["O", "6i", 0.1559, 0.8441, 0.1733]], "relaxed_in": "r²SCAN", "starting_structure": "a measured one from the Crystallography Open Database"}, "values": {"host_band_gap_eV": 1.53, "stable_charges": [1, 0], "further_charges_may_be_stable": true, "transition_levels": [{"charges": "+1/0", "above_valence_band_eV": null, "below_conduction_band_eV": null}]}, "ground_state": {"method": "r²SCAN", "program": "our DFT code", "energy_above_hull_meV_per_atom": 0, "magnetic_order": "none"}, "notes_on_the_results": {"notes": ["Charges from +1 to −1 were calculated, in a supercell of 60 atoms whose images lie 9.6 Å apart. There, at one mean-value k-point, away from Γ, VASP relaxed ten defect structures with PBEsol, and then, with r²SCAN, the best at each charge that the defect held. A relaxation stops, often at its first step in the second functional, once it is predicted to gain under 4 meV more in the first or 8 meV in the second, and that gain is counted. One that runs out of steps may have up to 50 meV left. The size correction (after Kumagai and Oba) uses a static permittivity of 10.3 to 14.3 by axis. Of three sites it is on the one that is lowest at a charge of +1, by 0.94 and 2.37 eV in PBEsol. Its other charges were started only there, and on another site its levels may differ.", "VASP then ran DD-RSH-CAM on two of the defect's structures and on the perfect cell, with the atoms held. Those are the states that were stable in r²SCAN or might become so, and the hybrid hasn't tested any other charge. The valence-band top is the perfect cell's highest level, moved by r²SCAN's step from its k-point to the true top, and the gap of 1.5 eV is DD-RSH-CAM's by our DFT code. DD-RSH-CAM's share of exact exchange falls from 100% at short range to 15% at long range, which is the inverse of the crystal's electronic permittivity, and is half way between at 0.3 Å. Where a band edge is made of d levels whose shell isn't full, DD-RSH-CAM's gap can be far too wide: by 1 to 3 eV in the monoxides from MnO to NiO (Liu et al., 2020, J. Phys.: Condens. Matter 32, 015502). In our tests it is 0.7 eV too wide in TiO₂, whose shell is empty, and in LiCoO₂, whose cobalt has no moment, it is 6.5 eV where HSE06 gives 4.2.", "As the Fermi level rises through the gap, the defect's charge goes from +1 to 0. (+1/0) isn't settled: at a charge of 0, not every starting structure settled in the search for a distortion that traps its electron. It isn't known whether the defect can turn negative.", "Counting from the valence-band top, the study from r²SCAN's energies, in HSE06's gap of 1.2 eV, has (+1/0) not settled.", "At a charge of +1, it has 3 Nb at 2.59 Å, 1 Mg at 2.60 Å and 9 O at 2.89 to 3.11 Å, where O had 1 Mg at 1.97 Å, 3 Nb at 2.22 Å and 6 O at 3.03 Å, and lies 0.5 Å off the site, and one Mg atom has moved 1.2 Å away from the defect's site.", "In DD-RSH-CAM some of the charge is in a band at a charge of 0, so that state is left out.", "These further numbers aren't settled. A state at a charge of 0 isn't counted, since some of the charge is in a band. If it is counted, then by DD-RSH-CAM's own states, at +1 and 0, (+1/0) lies 0.34 eV below the conduction-band bottom. The energy of so spread an electron depends on the cell. At its one k-point, the perfect crystal's lowest empty level lies 0.05 eV above the conduction-band bottom, and the electron gains up to 0.30 eV by exchange with itself.", "The remaining notes are on the crystal's structure and ground state.", "At its size, the gap in r²SCAN is typically 20 to 40% too narrow, by our tests, and can be under half the real one."]}, "run_times": {"this_property": ["Our DFT code, r²SCAN DFPT permittivity and Born charges with their ground state (20 atoms, 5×5×5 k-mesh, 5×5×5 k-mesh for the density and further k-points of its own for the field's response): 12 s on 16 vCPUs (AMD EPYC).", "Our DFT code, RPA@r²SCAN dielectric matrix at one q-point with its ground state (20 atoms, 9 k-points, 987 empty bands, 150 eV screening cutoff): 23 s on 16 vCPUs (AMD EPYC).", "Our DFT code, DD-RSH-CAM single point (20 atoms, 100 k-points): 52 s on 16 vCPUs (AMD EPYC).", "Our DFT code, DD-RSH-CAM's screened stand-in single point with band energies (20 atoms, 100 k-points, bands at 2 k-points): 99 s on 16 vCPUs (AMD EPYC).", "Our DFT code, r²SCAN single point (20 atoms, 36 k-points): 5 s on 4 vCPUs (Intel Xeon 6975P-C).", "Our DFT code, HSE06 single point with band energies (20 atoms, 100 k-points, bands at 2 k-points): 1.9 min on 16 vCPUs (AMD EPYC).", "Our DFT code, r²SCAN single point with band energies (20 atoms, 100 k-points, bands at 4 k-points): 6 s on 4 vCPUs (AMD EPYC).", "Our DFT code, r²SCAN DFPT Γ-point phonons, permittivity and Born charges with their ground state (20 atoms, 5×5×5 k-mesh, 5×5×5 k-mesh for the density and further k-points of its own for the field's response): 3.2 min on 4 vCPUs (Intel Xeon Platinum 8488C).", "pydefect, finite-size charge corrections, 10 runs: 2 to 3 s each on 4 vCPUs, summing to 22 s.", "Its runs, timed or not, include those on the perfect crystal, and the semilocal search for the defect's structures."]}}